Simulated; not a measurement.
{"formula": "AgIn2Se4", "space_group": "P-42m", "property": "orbital make-up of the electronic states", "method": {"name": "r²SCAN+rVV10, with Löwdin's projections of the states", "program": "our DFT code", "known_error": "In our tests on 61 crystals, our DFT code and VASP agreed within 0.05 eV on a centre and 1 point on a share nine times in ten, but another choice of orbitals often changes a share by 10 to 60% of itself, and typically moves a centre by 0.1 eV, or by 0.3 for an early metal's d and 0.7 for a metal's p."}, "notes": ["Our DFT code projects the states on free atoms' orbitals, made orthogonal by Löwdin's method, and our own script averages over energy, so counts and shares are approximate.", "A shell's centre is the mean energy of the middle 80% of its filled states, over all its element's atoms, and its marks are the means around their 10% and 90% points. Its count includes its share of the bonds, so a formally empty shell has one too.", "Energies are from the Fermi level, and states are counted down to −12 eV, or −17 for In 5s, In 5p and Se 4p. A shell may have gaps between its marks, so its centre is a mean and needn't be a level. Weight in a distant band can pull a mark far out, and the centre too.", "Densities of states are of both spins, and are converged to about 5%, except beside narrow peaks and in dips. Those at the Fermi level are averaged over about 0.1 eV, so beside a steep edge they take in its tail.", "The rest of the states lies in shells that aren't named, such as most elements' outer s, or in no orbital, as between the atoms. Most metals' empty p shells aren't projected on, so their neighbours' counts and shares take in part of that weight.", "These states are calculated without spin–orbit coupling, which would split In 5p and Se 4p."], "values": {"filled_shells": {"Ag 4d": {"electrons_per_atom": 9.7, "centre_eV": -3.45, "lower_mark_eV": -4.2, "upper_mark_eV": -1.4}, "In 5s": {"electrons_per_atom": 1.0, "centre_eV": -5.95, "lower_mark_eV": -12.7, "upper_mark_eV": -3.5}, "In 5p": {"electrons_per_atom": 1.6, "centre_eV": null, "lower_mark_eV": null, "upper_mark_eV": -1.4}, "Se 4p": {"electrons_per_atom": 4.5, "centre_eV": -2.28, "lower_mark_eV": -4.9, "upper_mark_eV": -0.5}}, "states_at_the_fermi_level_per_eV_per_atom": 0.61, "mean_states_per_eV_per_atom_in_ranges_from_the_fermi_level": {"−1.5 to 0 eV": 0.75, "−0.3 to 0 eV": 0.63, "0 to 0.3 eV": 0.48, "0 to 1.5 eV": 0.095}, "shares_at_the_fermi_level_percent": {"Se 4p": 83, "Ag 4d": 12, "In 5p": 2, "the rest": 3}, "states_at_the_fermi_level_per_eV_per_atom_of_its_element": {"Ag 4d": 0.51, "In 5s": 0.006, "In 5p": 0.039, "Se 4p": 0.89}}, "structure": {"cell": {"a": 5.59, "c": 6.255}, "sites": [["Ag", "1a", 0, 0, 0], ["In", "2f", 0.5, 0, 0.5], ["Se", "4n", 0.2735, 0.2735, 0.2341]], "relaxed_in": "r²SCAN+rVV10", "starting_structure": "a calculated one from the Alexandria database"}, "ground_state": {"method": "r²SCAN+rVV10", "program": "our DFT code", "energy_above_hull_meV_per_atom": 88, "magnetic_order": "none"}, "notes_on_the_results": {"notes": ["Part of In 5p lies far down, among the s bands, which pull its lower mark down to −12.6 eV, and can pull its centre too, which comes out at −5.10 eV, so neither is given as a value.", "Within 1.5 eV of the Fermi level the density of states, per eV and atom and averaged over about 0.1 eV, is highest (0.99) at −1.30 eV. Unaveraged, it is under 0.002, as in a gap or a very light band, from about +0.28 to +1.58 eV."]}, "run_times": {"this_property": ["Our DFT code, r²SCAN+rVV10 single point with density of states (7 atoms, 294 k-points, 1,584-point k-mesh for the density of states): 28 s on 16 vCPUs (AMD EPYC)."]}}